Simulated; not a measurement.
{"formula": "Cu2CdSnS4", "space_group": "Pmn2_1", "property": "point defect", "of": {"defect": "Mg on Cu's site"}, "method": {"name": "HSE06 supercell at one k-point, with the atoms held where r²SCAN left them after a search in PBEsol, and corrected for its size", "program": "VASP 6.6.1, with our DFT code for the band gap and the permittivities, and pydefect 0.10.1 for the correction"}, "notes": ["Only the nearest neighbours are listed, so longer bonds may be left out.", "A shallow level's depth isn't the hybrid's own, since the model takes its mass and permittivity from the study in r²SCAN.", "The remaining notes are on the crystal's structure and ground state.", "r²SCAN puts Cu's and Ag's filled d levels too high, so such a compound's gap is typically 0.6 to 1.1 eV too narrow, and can close."], "caution": "Some of these results are doubtful; see the notes after them.", "structure": {"cell": {"a": 7.853, "b": 6.719, "c": 6.43}, "sites": [["Cu", "4b", 0.2504, 0.1677, 0], ["Cd", "2a", 0, 0.3335, 0.5015], ["Sn", "2a", 0, 0.6737, 0.9994], ["S", "2a", 0, 0.3235, 0.8981], ["S", "2a", 0, 0.6951, 0.3787], ["S", "4b", 0.257, 0.1477, 0.3573]], "relaxed_in": "r²SCAN", "starting_structure": "a guess, made by putting other elements into a known structure and scaling its cell"}, "values": {"host_band_gap_eV": 1.13, "stable_charges": [1, 0], "transition_levels": [{"charges": "+1/0", "above_valence_band_eV": 1.12, "below_conduction_band_eV": 0.01, "kind": "shallow donor"}]}, "ground_state": {"method": "r²SCAN", "program": "our DFT code", "energy_above_hull_meV_per_atom": 9, "magnetic_order": "none"}, "notes_on_the_results": {"notes": ["Charges from +1 to −1 were calculated, in a supercell of 64 atoms whose images lie 12.2 Å apart. There, at one mean-value k-point, away from Γ, VASP relaxed eleven defect structures with PBEsol, and then, with r²SCAN, the best at each charge that the defect held. A relaxation stops, often at its first step in the second functional, once it is predicted to gain under 4 meV more in the first or 8 meV in the second, and that gain is counted. One that runs out of steps may have up to 50 meV left. The size correction (after Kumagai and Oba) uses a static permittivity of 10.8 to 11.8 by axis, from our DFT code's perturbation theory with r²SCAN. That functional gives this crystal a direct gap of only 0.33 eV, so the permittivity is a rough one, from a coarse k-mesh that avoids the points of high symmetry.", "VASP then ran HSE06 on three of the defect's structures and on the perfect cell, with the atoms held. Those are the states that were stable in r²SCAN or might become so, and the hybrid hasn't tested any other charge. The valence-band top is the perfect cell's highest level, moved by r²SCAN's step from its k-point to the true top, and the gap of 1.1 eV is HSE06's by our DFT code. These values leave out spin–orbit coupling, which narrows the ground state's gap by 0.02 eV.", "As the Fermi level rises through the gap, the defect's charge goes from +1 to 0. (+1/0) is shallow: no deeper state of its electron was found, and a hydrogen-like model with a calculated band mass of 0.13 free-electron masses binds it by roughly 0.014 eV. No negative state was found to be stable in the gap (though the crossing (+1/−1) lies only 0.19 eV inside the conduction band).", "Counting from the valence-band top, the study from r²SCAN's energies, in the same gap, has (+1/0) shallow, about 0.014 eV from the conduction-band bottom by a hydrogen-like model.", "At a charge of +1, it has 4 S at 2.43 Å, where Cu had 4 S at 2.31 Å.", "Another form of this crystal is 3 meV per atom lower, so this one may be unstable to a distortion that this supercell can't hold."], "on_the_method": {"known_error": "Twenty donors' levels were 0.13 eV from measured ones on average, but the eight deeper than 0.1 eV were 0.3 off and the worst 1.2."}}, "run_times": {"this_property": ["Our DFT code, r²SCAN single point (16 atoms, 36 k-points): 21 s on 4 vCPUs (Intel Xeon).", "Our DFT code, HSE06 single point with band energies (16 atoms, 54 k-points, bands at 1 k-point): 5.2 min on 16 vCPUs (Intel Xeon).", "Our DFT code, r²SCAN single point with band energies (16 atoms, 64 k-points, bands at 4 k-points): 25 s on 4 vCPUs (Intel Xeon).", "Our DFT code, r²SCAN DFPT permittivity and Born charges with their ground state (16 atoms, 36 k-points): 6.5 min on 16 vCPUs (Intel Xeon).", "Our DFT code, r²SCAN DFPT Γ-point phonons with their ground state (16 atoms, 36 k-points): 57 min on 16 vCPUs (Intel Xeon).", "pydefect, finite-size charge corrections, 16 runs: 2 to 3 s each on 4 vCPUs, summing to 35 s.", "Its runs, timed or not, include those on the perfect crystal, and the semilocal search for the defect's structures."]}}